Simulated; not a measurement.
{"formula": "K3Tb2BiTe6", "space_group": "C2/m", "property": "refractive index and optical absorption", "method": {"name": "r²SCAN+rVV10 by independent particles, moved to HSE06's gap, without excitons, local fields, phonons or spin–orbit coupling", "program": "Our DFT code (and our DFT code for the ground state's spin–orbit coupling)", "known_error": "We have no test with 4f electrons held in the core, and in our tests on 54 other crystals with direct gaps over 1.2 eV, it missed the refractive index measured below the gap by 3% on average."}, "notes": ["If p, d or f levels of Bi and Te form a band edge, spin–orbit coupling mixes them, which can shrink the spread between polarisations. The 4f electrons of Tb are held in the core, so every transition from or to them is missing, and the real crystal can absorb light below these onsets.", "The onsets share the error of HSE06's gap. In our tests on 56 compounds of Tl, Pb or Bi, HSE06 without spin–orbit coupling missed the measured gap by 0.5 eV on average, and was usually too wide.", "Coordinates of k are in the reciprocal axes of the conventional cell.", "The remaining notes are on the crystal's structure and ground state.", "Tb is calculated as trivalent, with its 4f electrons held in the core, so their moment and levels are left out. Its PAW file is pslibrary's, regenerated with an added f projector that was set by agreement with VASP.", "Without spin–orbit coupling, the gap in r²SCAN+rVV10 of a compound of Pb, Bi or Po can be far wider than the real one, as it is in PbTe and Bi₂Te₃.", "With spin–orbit coupling a gap in r²SCAN+rVV10 is usually too narrow, so it needn't be nearer the real one than the gap without."], "values": {"refractive_index_at_long_wavelengths": 2.7, "electronic_permittivity": 7.29, "refractive_index_at_589_nm": 3.06, "refractive_index_at_589_nm_by_polarisation": {"perpendicular to the ab plane": 2.8, "along b": 3.19, "along a": 3.19}, "birefringence_at_long_wavelengths": 0.226, "birefringence_at_589_nm": 0.387, "abbe_number": 5.1, "onset_of_direct_absorption_at_1_per_μm_eV": 2.93, "onset_above_band_gap_eV": 0.29, "onset_of_direct_absorption_at_10_per_μm_eV": 2.95, "direct_absorption_at_589_nm_per_μm": 0, "efficiency_of_an_ideal_solar_cell_0.5_μm_thick_by_direct_absorption_percent": 4.8}, "structure": {"cell": {"a": 7.798, "b": 13.504, "c": 8.506, "beta": 107.79}, "sites": [["K", "2a", 0, 0, 0], ["K", "4g", 0, 0.3352, 0], ["Tb", "4h", 0, 0.1669, 0.5], ["Bi", "2d", 0, 0.5, 0.5], ["Te", "4i", 0.2335, 0, 0.7122], ["Te", "8j", 0.2396, 0.3315, 0.7131]], "relaxed_in": "r²SCAN+rVV10", "starting_structure": "a calculated one from the Alexandria database"}, "ground_state": {"method": "r²SCAN+rVV10", "program": "Our DFT code, and our DFT code for spin–orbit coupling", "energy_above_hull_meV_per_atom": 4, "magnetic_order_without_4f_moments": "none"}, "notes_on_the_results": {"notes": ["Every transition is moved up by 0.37 eV, which makes the least direct gap 2.93 eV, as in HSE06. The band gap in HSE06 is 2.64 eV, and without phonons nothing is absorbed between the two.", "The transition across r²SCAN+rVV10's least direct gap, at a point near k = (0.02, 0.41, −0.03), is allowed: its Kane energy 2|p|²/m is 2.04 eV, as a mean over polarisations.", "Some polarisation reaches 1 per μm at 2.93 eV, and at 3.04 eV all of them do, a spread of 0.11 eV. The first polarisation lies along b and the last perpendicular to the ab plane, 90° apart.", "Up to 10 eV, the mean ε₂, smoothed by 0.1 eV, has peaks of 19 at 3.7 eV, 7.5 at 5.4 eV and 7.1 at 6.7 eV.", "The mean indices, the absorption, its onsets and the efficiency are from n and k averaged over the three principal polarisations, whose permittivities are the eigenvalues of the complex tensor. The electronic permittivity is the mean of those eigenvalues in the static limit, and so needn't be the mean index squared.", "Sunlight (AM1.5G) offers 4.6 mA/cm² above the band gap of 2.64 eV, of which a film 500 nm thick on a mirror, with no reflection at its front, absorbs 2.3 by direct transitions. With only the radiative loss of a perfect absorber with that gap, a film's efficiency would be 4.8%.", "Spin–orbit coupling, which is left out, narrows the least direct gap by an estimated 0.98 eV, and may move the onsets by as much. The absorption at 589 nm could then be much stronger. The Abbe number would be lower, with the edge so near to blue light. A solar cell's efficiency could be far from this one. That estimate is from r²SCAN's gaps with and without the coupling, in our DFT code.", "The remaining notes are on the crystal's structure and ground state.", "The earlier builds can't add it with PAW files that hold 4f electrons in the core. The two runs' gaps are 1.54 eV with the coupling and 2.25 eV without it, and the gap that is given adds that change to the ground state's own."]}, "run_times": {"this_property": ["Our DFT code, HSE06 single point with band energies (12 atoms, 3×3×3 k-mesh, bands at 9 k-points): 5.9 min on 16 vCPUs (Intel Xeon).", "Our DFT code, r²SCAN+rVV10 single point with independent-particle optics (12 atoms, 36 k-points, 163 bands, k·p interpolation between the k-points): 2.6 min on 4 vCPUs (Intel Xeon).", "Our DFT code, r²SCAN+rVV10 single point with independent-particle optics (12 atoms, 36 k-points, 1 k-point for the optics, 40 empty bands): 72 s on 4 vCPUs (Intel Xeon).", "Together these used 1.8 vCPU-hours."]}}